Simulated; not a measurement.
{"material": "amorphous As₁₄Te₅₄S₃₂", "family": "selector and phase-change alloys", "design": {"base": "Te", "second": "S", "second_percent": 32, "third": "As", "third_percent": 14, "fourth": null, "fourth_percent": 0}, "nominal_atomic_percent": {"As": 14.0, "S": 32.0, "Te": 54.0}, "method": "One cell of this glass, which learned potentials quenched from the melt and DFT then relaxed. One cell's values scatter about the glass's. The melts were cooled under a load, which was chosen to bring six trial glasses near their measured densities. So fast a quench leaves more disorder than a real glass has, and the composition may really crystallise or unmix. VASP then calculated the cells in r²SCAN+rVV10 at one k-point, without spin. A cell counts as relaxed if no force is over 0.15 eV/Å. A learned potential proposes how the ions follow a strain or a field, and directions in which it slides are pinned. That can leave one cell's modulus a fifth too high. The moduli are Voigt's averages, an upper bound. Neighbours are counted within 0.4 Å of the sum of their covalent radii but not across four-membered rings, and their means are over the atoms. The mean bond length averages each kind of bond's median. The formation energy is from the elements' crystals and molecules, whose runs had their own cutoff and k-meshes, with no correction. The electrons' responses are plain r²SCAN's. The spectrum is of independent electrons on a finer mesh, with the empty bands raised by HSE06's shift. Tauc's line is fitted where α is 100,000 to 400,000 per cm. The index is at 1550 nm, from that spectrum alone. The index leaves out the defects' absorption, below the Tauc gap or under 0.25 eV in r²SCAN. A nearly gapless cell's index can be a fifth from the others'.", "check_against_measurements": {"summary": "Against measurements on chalcogenide films and glasses, this method's mean error, and its root-mean-square error in a change, were: density 3% low and 4% (32 cases, and 1 with no value); Young's modulus 14% low and 20% (32 cases); index 7% high and 11% (18 cases); dielectric constant κ 4% high and 24% (8 cases, and 2 with no value); Tauc gap 22% low and 29% (27 cases). Over amorphous materials of all sorts, they were 1% high and 2% for 50 bond lengths, and 1% high and 13% for 53 coordination numbers. Between like materials the Tauc gap did no better than predicting no change. There were too few cases to judge dielectric constant κ. No formation energy or thermal conductivity was compared.", "properties": {"density": {"bar": "met", "least_change_taken_as_resolved": "10%"}, "Young's modulus": {"bar": "missed, with an error in a change of 20%, against a bar of 13% and 44% for predicting no change", "least_change_taken_as_resolved": "22%"}, "refractive index": {"bar": "missed, with an error in a change of 11%, against a bar of 3.5% and 22% for predicting no change", "least_change_taken_as_resolved": "13%"}, "mean bond length": {"bar": "missed, with an error in a change of 2.7% among films, against a bar of 2% and 22% for predicting no change", "least_change_taken_as_resolved": "4%"}, "mean coordination number": {"bar": "missed, with an error in a change of 13% (15% among films), against a bar of 10% and 69% for predicting no change", "least_change_taken_as_resolved": "17%"}}, "failed": {"Tauc gap, between like materials": "an error in a change of 29%, against a bar of 9% and 24% for predicting no change"}}, "atoms_in_the_cell": {"As": 14, "S": 32, "Te": 54}, "density_g_per_cm3": 4.748, "youngs_modulus_gpa": 19.152, "mean_coordination": 2.22, "mean_bond_length_angstrom": 2.552, "formation_energy_ev_per_atom": 0.075, "bulk_modulus_gpa": 15.967, "shear_modulus_gpa": 7.366, "failures": [], "structure_from_the_learned_potential": {"cubic_cell_side_angstrom": 14.449, "positions_angstrom": {"As": [[0.574, 7.543, 12.867], [12.659, 12.675, 9.857], [11.302, 0.849, 8.201], [1.597, 7.735, 1.47], [11.428, 8.93, 12.303], [12.605, 8.224, 5.578], [0.237, 9.977, 11.009], [9.39, 11.916, 9.859], [11.2, 13.691, 2.988], [10.432, 13.962, 12.411], [7.157, 13.515, 7.447], [8.336, 10.37, 12.51], [10.382, 1.585, 0.72], [11.38, 11.269, 5.584]], "S": [[6.36, 8.125, 12.931], [10.658, 9.227, 6.174], [9.577, 8.449, 0.141], [13.303, 14.296, 8.332], [12.634, 13.804, 11.83], [0.354, 12.046, 10.053], [8.899, 3.321, 0.504], [1.185, 5.644, 11.752], [2.583, 7.901, 13.825], [11.546, 2.159, 10.1], [13.711, 9.355, 7.329], [12.412, 13.611, 1.188], [9.516, 8.993, 11.108], [8.485, 0.768, 6.84], [12.556, 9.506, 10.397], [4.484, 8.192, 1.897], [14.061, 7.037, 0.389], [9.928, 1.124, 2.882], [13.318, 11.325, 6.881], [6.533, 12.708, 5.347], [13.273, 3.188, 9.913], [12.142, 2.887, 1.261], [12.0, 6.754, 11.863], [14.222, 10.566, 13.215], [0.993, 9.864, 1.962], [7.621, 13.701, 3.958], [9.313, 14.133, 10.443], [8.908, 12.057, 7.664], [12.646, 10.73, 3.791], [10.162, 11.798, 13.062], [0.891, 12.207, 13.536], [7.357, 11.404, 10.727]], "Te": [[11.098, 9.884, 1.99], [13.358, 4.638, 3.642], [3.264, 4.882, 3.445], [0.109, 6.367, 9.596], [5.013, 10.685, 7.881], [4.857, 9.454, 3.822], [4.431, 4.412, 5.951], [3.023, 1.094, 4.905], [4.548, 12.13, 2.6], [0.743, 1.574, 9.939], [0.736, 6.434, 4.577], [6.956, 2.509, 5.992], [13.281, 0.272, 4.717], [8.361, 3.655, 10.091], [8.657, 4.664, 7.428], [5.809, 4.219, 2.329], [0.39, 0.967, 14.017], [7.39, 6.212, 11.548], [4.926, 4.162, 13.957], [1.601, 9.756, 4.354], [7.789, 9.314, 3.911], [9.137, 11.903, 2.511], [6.892, 8.623, 7.815], [12.68, 3.397, 13.423], [2.26, 12.578, 4.727], [12.475, 6.043, 7.128], [7.339, 7.789, 0.669], [3.835, 10.744, 11.373], [11.869, 2.498, 6.273], [5.564, 6.755, 9.473], [4.652, 0.431, 0.815], [6.219, 1.461, 2.964], [3.901, 13.44, 10.825], [1.61, 2.287, 1.687], [3.29, 11.48, 14.015], [10.632, 5.387, 13.365], [0.381, 13.41, 2.675], [11.503, 6.655, 2.951], [6.825, 13.853, 13.883], [2.729, 13.411, 8.321], [2.212, 2.122, 12.219], [6.24, 11.212, 0.421], [4.416, 1.008, 7.286], [2.255, 4.673, 0.354], [1.904, 5.034, 8.042], [0.504, 2.217, 5.919], [2.38, 9.682, 7.575], [9.104, 5.333, 3.228], [4.065, 4.337, 10.994], [10.347, 6.502, 8.809], [7.56, 2.495, 13.022], [5.876, 2.351, 10.27], [7.676, 6.798, 5.181], [3.517, 7.098, 6.892]]}}, "structure_relaxed_by_dft": {"cubic_cell_side_angstrom": 14.637, "positions_angstrom": {"As": [[0.578, 7.811, 12.885], [12.425, 13.106, 10.196], [11.486, 1.643, 8.949], [1.624, 8.194, 1.299], [11.591, 8.836, 12.304], [12.739, 8.453, 5.633], [14.619, 10.301, 11.071], [9.307, 11.906, 10.092], [11.206, 13.674, 3.162], [10.169, 13.982, 12.672], [7.075, 13.504, 7.64], [8.536, 10.3, 12.846], [10.669, 1.618, 0.886], [11.297, 11.377, 5.63]], "S": [[6.614, 8.086, 13.119], [10.715, 9.296, 6.237], [9.69, 8.682, 0.109], [13.083, 0.078, 8.673], [12.374, 14.337, 12.111], [14.578, 12.361, 10.12], [9.031, 3.248, 0.629], [1.078, 5.852, 11.821], [2.591, 8.318, 13.772], [12.643, 3.187, 10.283], [13.914, 9.716, 7.245], [12.429, 13.72, 1.294], [9.568, 8.937, 11.318], [8.461, 0.587, 7.267], [12.56, 9.564, 10.392], [4.597, 8.436, 1.651], [14.328, 7.326, 0.278], [10.157, 1.064, 3.02], [13.048, 11.577, 7.124], [6.561, 12.913, 5.431], [14.593, 3.094, 9.769], [12.341, 3.054, 1.378], [12.01, 6.628, 11.778], [14.095, 10.877, 13.295], [1.001, 10.315, 1.861], [7.862, 13.953, 4.278], [9.258, 14.145, 10.572], [8.78, 12.005, 7.899], [12.703, 10.927, 3.896], [10.426, 11.741, 12.991], [0.409, 12.656, 13.478], [7.342, 11.407, 11.145]], "Te": [[11.242, 10.0, 1.946], [13.572, 5.062, 4.13], [3.548, 5.306, 3.444], [0.15, 6.656, 9.677], [5.231, 10.568, 8.415], [4.909, 9.475, 3.769], [4.516, 4.171, 5.852], [3.181, 1.443, 4.848], [4.964, 12.368, 2.459], [0.995, 1.013, 10.55], [0.81, 7.258, 4.219], [6.96, 2.354, 6.364], [14.001, 14.017, 5.033], [8.701, 3.371, 10.835], [9.016, 4.268, 7.912], [5.911, 4.279, 2.263], [0.602, 1.35, 14.497], [7.655, 6.059, 11.926], [4.968, 4.165, 14.231], [1.72, 10.13, 4.216], [7.788, 9.235, 4.04], [9.278, 11.944, 2.285], [7.051, 8.504, 8.235], [12.862, 3.293, 13.672], [2.734, 13.362, 4.116], [12.638, 6.154, 7.069], [7.428, 8.105, 0.807], [3.523, 11.013, 11.604], [11.811, 2.66, 6.545], [5.764, 6.537, 9.804], [5.354, 0.239, 1.033], [6.648, 1.375, 3.49], [3.618, 13.509, 10.387], [1.624, 2.977, 1.922], [2.74, 12.178, 13.959], [10.715, 5.284, 13.325], [0.117, 13.77, 2.349], [11.743, 6.895, 3.023], [6.65, 13.44, 13.56], [2.549, 13.179, 7.784], [2.646, 2.003, 12.565], [6.192, 10.946, 0.141], [4.238, 0.758, 7.351], [2.412, 5.065, 0.274], [1.793, 5.279, 7.99], [14.453, 1.975, 5.929], [2.788, 9.62, 7.44], [9.349, 5.527, 3.121], [4.211, 3.772, 10.628], [10.39, 6.572, 8.634], [7.714, 2.317, 13.445], [6.275, 1.997, 10.333], [7.97, 6.713, 5.2], [3.871, 6.977, 7.182]]}}, "run_times": ["melt and quench on a learned NEP in LAMMPS, and an anneal on PET-MAD-S 1.6, 6 runs (100 atoms): 897 to 1,252 s each on 4 vCPUs (AMD EPYC).", "r²SCAN+rVV10 relaxation in VASP, 6 runs (100 atoms): 1,287 to 3,756 s each on 16 vCPUs (AMD EPYC).", "a step, with no result, 4 runs: 135 to 8,171 s each on 16 vCPUs (AMD EPYC).", "r²SCAN+rVV10 elastic constants in VASP, 4 runs (100 atoms): 1,793 to 2,111 s each on 16 vCPUs (AMD EPYC).", "HSE06 levels in VASP, 4 runs (100 atoms): 245 to 328 s each on 16 vCPUs (AMD EPYC, Intel Xeon).", "r²SCAN optical spectrum in VASP, 4 runs (100 atoms): 670 to 1,044 s each on 16 vCPUs (AMD EPYC, Intel Xeon).", "r²SCAN+rVV10 elastic constants in VASP, with no result, 2 runs: 453 to 2,448 s each on 16 vCPUs (AMD EPYC)."]}